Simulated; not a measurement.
{"formula": "Cs3AcPu2S6", "space_group": "C2/m", "property": "effective masses", "method": {"name": "r²SCAN+rVV10 without spin–orbit coupling or phonons, as the bare bands' conductivity masses, averaged over each edge's carriers at 300 K", "program": "The DFT code and BoltzTraP2 26.3.1"}, "notes": ["A carrier's mass is the harmonic mean over directions.", "The distance to the next band is the least at one k-point, among the states within 0.1 eV of the edge.", "The masses are averaged over magnetic domains.", "The moments are held in their order, which a real crystal may have lost at 300 K. Another order, even of nearly the same energy, can halve or double a heavy mass.", "Values are capped at 50 mₑ. A heavier mass is only rough, and the interpolation's noise can make it far too light.", "The magnetic cell is 4 times as large as the crystal's primitive cell. That folds the bands, so the next band can be the same one, brought from another wavevector.", "In reality an actinide's 5f bands are much changed by spin–orbit coupling and by correlation, which are left out, so the figures for any edge that is made of them are only a rough guide.", "The remaining notes are on the crystal's structure and ground state.", "A partly filled 5f shell has several states in r²SCAN, and a calculation can end in one that is up to 0.1 eV per atom above the lowest, with another gap and another ranking of the magnetic orders.", "r²SCAN puts the filled 5f levels of plutonium too high and the empty ones too low, so the real gap may be much wider than r²SCAN's.", "r²SCAN+rVV10 can choose the wrong magnetic order, or give one to a crystal that really has none."], "caution": "Some of these results are doubtful; see the notes after them.", "values": {"electron_mass_mₑ": "over 50", "electron_masses_by_direction_mₑ": {"along a": 31, "along b": "over 50", "normal to the ab plane": "over 50"}, "electron_density_of_states_mass_mₑ": 17, "effective_density_of_conduction_states_at_300_K_per_cm3": 1.8e+21, "distance_to_the_next_conduction_band_of_its_spin_eV": 0.0, "hole_mass_mₑ": "over 50", "hole_masses_by_direction_mₑ": {"along a": "over 50", "along b": "over 50", "normal to the ab plane": "over 50"}, "hole_density_of_states_mass_mₑ": 21, "effective_density_of_valence_states_at_300_K_per_cm3": 2.4e+21, "distance_to_the_next_valence_band_of_its_spin_eV": 0.0}, "structure": {"cell": {"a": 7.397, "b": 12.811, "c": 8.389, "beta": 107.14}, "sites": [["Cs", "2a", 0, 0, 0], ["Cs", "4g", 0, 0.3359, 0], ["Ac", "2d", 0, 0.5, 0.5], ["Pu", "4h", 0, 0.1669, 0.5], ["S", "4i", 0.2139, 0, 0.6866], ["S", "8j", 0.2369, 0.3258, 0.6878]], "relaxed_in": "r²SCAN+rVV10", "starting_structure": "a calculated one from the Alexandria database"}, "ground_state": {"method": "r²SCAN+rVV10", "program": "dft", "energy_above_hull_meV_per_atom": 10, "magnetic_order": "antiferromagnetic"}, "notes_on_the_results": {"notes": ["Electrons: 30.9 mₑ along a, 82 along b and 370 normal to the ab plane, with a harmonic mean of 64. Their density-of-states mass, with all bands and valleys, is 17.1 mₑ. At the edge's own wavevector, the next band of its spin lies 0.01 eV higher. Among the states within 0.1 eV of the edge, that vertical distance falls to zero.", "Holes: 230 mₑ along a, 640 along b and 4700 normal to the ab plane, with a harmonic mean of 490. Their density-of-states mass, with all bands and valleys, is 21.1 mₑ. At the edge's own wavevector, the next band of its spin lies 0.01 eV lower. Among the states within 0.1 eV of the edge, that vertical distance falls to zero.", "HSE06 puts a band edge in another valley, so the masses may differ from these.", "The gap of these bands, 0.92 eV, is well under HSE06's, 2.81, so their edges may be other states than the real ones, or have other shapes.", "The remaining notes are on the crystal's structure and ground state.", "The ground state's moments on plutonium are the spins alone, without the orbital moments that spin–orbit coupling brings. The real moments on plutonium, and their order, may be quite different, or they may vanish.", "In its magnetic order, a distortion shifts atoms by up to 0.02 Å, which is averaged out in the structure that is given."], "on_the_method": {"known_error": "We have no test on magnets or on bands as narrow as its electrons' and holes', whose masses depend strongly on the functional, and whose real carriers often hop as small polarons."}}, "run_times": {"this_property": ["r²SCAN+rVV10 single point with band energies, with its SCF unconverged, 7 runs (48 atoms, 40 k-points, spin-polarised): from 41 min (bands at 151 k-points) to 95 min (bands at 160 k-points) on 16 vCPUs (Intel Xeon), summing to 6.5 h.", "r²SCAN+rVV10 single point with band energies, 7 runs (48 atoms, 40 k-points, spin-polarised): from 50 min (bands at 160 k-points) to 76 min (bands at 151 k-points) on 32 vCPUs (Intel Xeon), summing to 6.8 h.", "BoltzTraP2, band interpolation and Boltzmann transport (48 atoms, 42 bands, 133 irreducible k-points): 3 s on 4 vCPUs (AMD EPYC).", "Together these used 321 vCPU-hours."]}}